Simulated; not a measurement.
{"formula": "CaMg2MnSe4", "space_group": "I4/mmm", "property": "lattice thermal conductivity", "of": {"temperature_K": 600}, "method": {"name": "the phonons' Boltzmann equation with three-phonon, four-phonon and isotope scattering but none by spins, and wave-like tunnelling between branches, on forces from r²SCAN", "program": "The DFT code, phono3py 4.13 and FourPhonon 1.3, with our own scripts for the force constants", "known_error": "In our tests near 300 K, some in PBEsol, crystals that were too anharmonic for this method or had imaginary modes came out at 0.3 to 4 times the measured value."}, "notes": ["Ca and Mg are ordered here on sites with like surroundings, over which a real sample may mix them at random. The conductivity is the ordered model's. Scattering by disorder is left out, so the disordered alloy's may be several times lower, above all where it mixes unlike masses.", "An element's sites are numbered in the order in which the structure lists them.", "Wavevectors q are in the reciprocal axes of the conventional cell.", "The remaining notes are on the crystal's structure and ground state.", "r²SCAN can choose the wrong magnetic order, or give one to a crystal that really has none."], "caution": "Some of these results are doubtful; see the notes after them.", "structure": {"cell": {"a": 5.63, "c": 11.053}, "sites": [["Ca", "2a", 0, 0, 0], ["Mg", "4d", 0, 0.5, 0.25], ["Mn", "2b", 0, 0, 0.5], ["Se", "4c", 0, 0.5, 0], ["Se", "4e", 0, 0, 0.2623]], "relaxed_in": "r²SCAN", "starting_structure": "a calculated one from the Alexandria database"}, "values": {"conductivity_W_per_m_K": null}, "ground_state": {"method": "r²SCAN", "program": "dft", "energy_above_hull_meV_per_atom": 56, "magnetic_order": "antiferromagnetic"}, "notes_on_the_results": {"notes": ["The conductivity isn't settled, since at 600 K the calculated widths of its phonons are on average 19.4% of their frequencies, counting none as over 100%, and we trust this perturbation theory only up to 8%. Without four-phonon scattering, whose calculated rates are unsure once they are so high, the mean width would be 7.7%. The fitted force constants give no imaginary phonon.", "The solution itself came to 1.33 W/(m K), as a mean over directions. That and the figures below may be far off, and count as no values. In our tests, crystals that were too anharmonic mostly came out at 0.4 to 0.9 times their measured conductivities, but CuI at 4 times. The force constants were fitted to the forces in 48 randomly displaced supercells, with Born charges found by perturbation theory with PBEsol+U, on the crystal as relaxed in that, with a U of 3.9 eV on Mn.", "By direction, the solution came to 1.33 W/(m K) in the plane of a and b, and 1.32 along c.", "The forces are those of the antiferromagnetic state that was calculated, at 0 K. Its spins then have less symmetry than the crystal, so the fit averages the force constants over their domains, and misses the harmonic forces by 1.0%. Heat that the spins carry is left out, and so is their scattering of phonons. That scattering would lower the lattice's part, above all where the spins are disordered. In our test at 300 K, MnF₂, MnO and MnTe, and NiO and Fe₂O₃ with a U, came out at 0.7 to 1.4 times their measured conductivities, but Cr₂O₃ at 3.4 times.", "The heat capacity is 1.87 MJ/(m³ K). In displacements as large as classical thermal motion's, the cubic forces are 29% of the harmonic ones. The strongest bonds set that figure, which says little of a loosely held atom. Over all the modes, most of which carry little heat, the phonons' widths are on average 19.4% of their frequencies, and would be 7.7% without four-phonon scattering. Four-phonon collisions make 30% of the scattering of those that carry the heat.", "Half of the heat is carried by phonons below 41 cm⁻¹, and nine tenths below 159, in a spectrum that reaches 286. Half is carried by free paths of over 17 nm, in modes that hold 0.33% of the heat capacity. Half is carried by phonons that are faster than 2.7 km/s, and half by those that live longer than 4.0 ps. These medians follow whichever modes still carry the heat, so more scattering can raise them.", "By frequency, in steps of 20 cm⁻¹ from zero, the shares of the heat are 23, 27, 17, 7, 5, 5, 5, 3, 3 and 1%, with 5% above 200. By branch, counted from the lowest at each wavevector, the first 6 carry 41, 22, 9, 1, 1 and 2%, and the other 18 together 24%.", "These are the 8 modes with the largest shares of the heat on this mesh of 1,210 wavevectors, each with its number of equivalent wavevectors, its frequency, speed and lifetime, and their joint share: branch 1 at q = (1/11, 0, 0), ×4, 15 cm⁻¹, 2.8 km/s, 69 ps, 7.8%; branch 2 at q = (1/11, 0, 0), ×4, 16 cm⁻¹, 2.9 km/s, 57 ps, 7.1%; branch 1 at q = (1/11, 0, 1/5), ×8, 23 cm⁻¹, 2.8 km/s, 29 ps, 6.3%; branch 1 at q = (1/11, 1/11, 0), ×4, 22 cm⁻¹, 2.9 km/s, 44 ps, 4.8%; branch 1 at q = (0, 0, 1/5), ×2, 17 cm⁻¹, 2.8 km/s, 55 ps, 3.8%; branch 2 at q = (0, 0, 1/5), ×2, 17 cm⁻¹, 2.8 km/s, 55 ps, 3.8%; branch 3 at q = (1/11, 0, 1/5), ×8, 41 cm⁻¹, 4.9 km/s, 3.8 ps, 2.6%; branch 1 at q = (2/11, 1/11, 0), ×8, 35 cm⁻¹, 2.7 km/s, 16 ps, 2.4%. The modes nearest Γ also stand for the longer waves that the mesh misses, so their shares, and those of the lowest frequencies, depend on the mesh. The four-phonon rates are sampled at random, so the lifetime and share of a mode that is scattered mostly that way can be far off.", "It would be 57% higher without four-phonon scattering, the same with one isotope of each element, and the same by relaxation times. Tunnelling between modes gives 31% of it, or 0.42 W/(m K), which is left out of the shares of the heat above. Our own correction for the longest sound waves, which phono3py's mesh samples poorly, gives 11% of the conductivity. In grains of 100 nm, whose walls scatter every phonon, it is 1.07 W/(m K), or 80% as much. That includes 0.42 W/(m K) of tunnelling, which was calculated again with the walls' scattering added to the modes' widths. Of the heat in those grains, tunnelling aside, half is carried below 55 cm⁻¹ and nine tenths below 175, and the lowest three branches carry 62%. Tunnelling isn't calculated again for the mean values without four-phonon scattering and with one isotope of each element, but is held at 0.42 W/(m K).", "By the fitted force constants, the lowest optical mode at Γ is 68 cm⁻¹, moving the atoms mostly perpendicular to c, with 69% of its kinetic energy on Mn and 24% on Se (23% on Se2); and the lowest mode of the waves that double the cell, at the zone-boundary point q = (0, 0, 1), is 57 cm⁻¹, moving the atoms mostly perpendicular to c, with 56% of its kinetic energy on Mn, 33% on Se (33% on Se1) and 11% on Ca. A mode can be low because its atoms are heavy, so these shares needn't show which atom is held most loosely.", "At 600 K its phonons are strongly damped. Heat then also shifts their frequencies, which is left out, and can change the value by a third or more.", "A separate calculation of its harmonic spectrum, by frozen waves, found no imaginary mode at its own wavevectors.", "The remaining notes are on the crystal's structure and ground state.", "Without a U, the gap in r²SCAN of a compound with moments on an open d shell can be several times too narrow."]}, "run_times": {"this_property": ["Drawing of randomly displaced supercells: 1 s on 4 vCPUs (AMD EPYC).", "r²SCAN single point, 52 runs (spin-polarised): from 14 s (48 atoms, 4 k-points) to 2.2 min (80 atoms, 2×2×2 k-mesh) on 16 vCPUs, summing to 36 min.", "PBEsol+U single point, 2 runs (16 atoms, spin-polarised): 15 s (36 k-points) and 45 s (128 k-points) on 4 vCPUs (Intel Xeon).", "PBEsol+U relaxation (16 atoms, 36 k-points, spin-polarised, 5 steps): 10 s on 16 vCPUs (AMD EPYC).", "PBEsol+U single point with band energies, 4 runs (16 atoms, 128 k-points, spin-polarised): from 13 s (bands at 17 k-points) to 38 s (bands at 47 k-points) on 16 vCPUs, summing to 87 s.", "PBEsol+U DFPT permittivity and Born charges with their ground state (16 atoms, 48 k-points, 96-point k-mesh for the density and further k-points of its own for the field's response, spin-polarised): 1.7 min on 16 vCPUs (AMD EPYC).", "phono3py and FourPhonon, phonon Boltzmann transport with three-phonon scattering and randomly sampled four-phonon processes, after a fit of force constants to given forces (8 atoms, 1,210 three-phonon q-points): 2.3 min on 16 vCPUs (Intel Xeon).", "Together these used 11 vCPU-hours."]}}